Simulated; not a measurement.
{"formula": "Rb2Cu2MnTe4", "space_group": "C2/m", "property": "plasma frequency and Fermi velocity", "method": {"name": "r²SCAN+rVV10", "program": "The DFT code and BoltzTraP2 26.3.1", "known_error": "In our tests on 28 metals, its plasma frequencies missed the measured ones by 13% in the median and were mostly too high, most of all in the magnets Fe and FeSn, at 1.7 and 2.6 times the measured."}, "notes": ["BoltzTraP2 interpolated the bands from 551 irreducible k-points. The sums over the Fermi surface are at 300 K, without spin–orbit coupling. The plasma frequency is Drude's, unscreened. All electrons are taken to have one mean free path λ, which isn't calculated. Correlations that make electrons heavier are left out.", "These are the figures of the magnetic order that is given, and can change much with that order.", "The remaining notes are on the crystal's structure and ground state.", "r²SCAN+rVV10 can give a metal moments that are too large, or that the real one lacks, and can choose the wrong order."], "caution": "The crystal's structure or ground state is in some doubt; see the notes after the results.", "values": {"plasma_frequency_eV": 2.39, "rms_fermi_velocity_1e5_m_per_s": 4.61, "resistivity_times_mean_free_path_1e-16_ohm_m2": 43.2, "lowest_plasma_frequency_eV": 0.92, "highest_plasma_frequency_eV": 3.54, "resistivity_times_mean_free_path_along_best_axis_1e-16_ohm_m2": 21.8, "resistivity_times_mean_free_path_along_worst_axis_1e-16_ohm_m2": 190, "spin_polarisation_of_current_percent": 34}, "structure": {"cell": {"a": 13.673, "b": 4.022, "c": 10.617, "beta": 113.92}, "sites": [["Rb", "4i", 0.3288, 0, 0.3332], ["Cu", "4i", 0.4608, 0, 0.811], ["Mn", "2a", 0, 0, 0], ["Te", "4i", 0.0653, 0, 0.344], ["Te", "4i", 0.3543, 0, 0.9703]], "relaxed_in": "r²SCAN+rVV10", "starting_structure": "a calculated one from the Alexandria database"}, "ground_state": {"method": "r²SCAN+rVV10", "program": "dft", "energy_above_hull_meV_per_atom": 46, "magnetic_order": "ferromagnetic", "kind_of_order_is_decided_in_this_method": false}, "notes_on_the_results": {"notes": ["The plasma frequency is 3.54 eV along b, 1.92 at 10° from a and 0.92 at 10° from the normal to the ab plane, with a root mean square of 2.39.", "The resistivity times λ is 21.8 × 10⁻¹⁶ Ω m² along b, 54.6 at 11° from a and 190 at 11° from the normal to the ab plane, with a harmonic mean of 43.2.", "The mean plasma frequency is 1.95 eV for the majority spin and 1.37 eV for the minority spin, which add in squares. In these sums the two spins have 0.22 and 0.08 states per eV and atom, with root-mean-square velocities of 4.38 and 5.18 × 10⁵ m/s. With one relaxation time, the current's spin polarisation is 34%, in favour of the majority spin.", "The remaining notes are on the crystal's structure and ground state.", "The magnetic order is undecided, since the lowest states are too close to rank with confidence."]}, "run_times": {"this_property": ["r²SCAN+rVV10 single point with band energies, 5 runs (9 atoms, 384 k-points, spin-polarised): from 22 s (bands at 85 k-points) to 72 s (bands at 221 k-points) on 16 vCPUs, summing to 3.9 min.", "BoltzTraP2, band interpolation and Boltzmann transport, 3 runs (9 atoms, 10 bands): from 4 s (85 irreducible k-points) to 6 s (551 irreducible k-points) on 4 vCPUs (AMD EPYC), summing to 15 s.", "Together these used 63 vCPU-minutes."]}}